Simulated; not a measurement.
{"formula": "Fe6AlSi", "space_group": "P4/mmm", "property": "relaxed structure and formation energy", "method": {"name": "r²SCAN", "program": "dft", "known_error": "On magnetic metals in our tests, it missed measured formation enthalpies by 0.08 eV per atom and volumes by 2% on average. Its competing phases and elements may have used one too. Put on one zero, their energies agreed within 0.13 meV per atom in nine of ten, but about one magnetic run in fifty ended in another state."}, "notes": ["A learned potential took the relaxation's first steps, and DFT finished it. No distortion of lower symmetry was looked for, except any that an order of spins or orbitals brings, so the crystal may be unstable against one.", "The hull is built from a list of measured and predicted phases of these elements, in the same method. Most of those were relaxed by a learned potential and then loosely by DFT, which in a few left the potential's cell as it was.", "In our tests the cohesive energies of 22 transition metals missed by 0.4 eV per atom on average, and a compound carries its elements' errors in proportion.", "The states at the Fermi level are averaged over about 0.1 eV.", "A label such as Fe1 counts that element's sites, in the structure's order.", "The formation energy is relative to ferromagnetic bcc Fe, fcc Al and diamond Si.", "r²SCAN puts the magnetic metals Cr, Fe and Co too low in energy beside many of their compounds, so one that has been made can seem unstable, most of all where that element is among its competing phases. In our tests, the formation energies of CoSb, Co₂P, Zr₂Co, HfCo₂, FeGe, FeSi and Cr₃Si lay about 0.1 to 0.2 eV per atom above measured ones, but those of Pt's alloys with Cr or Fe (CrPt₃, FePt, FePt₃ and Fe₃Pt) lay about as far below.", "r²SCAN can give a metal moments that are too large, or that the real one lacks, and can choose the wrong order."], "structure": {"cell": {"a": 3.609, "c": 7.251}, "sites": [["Fe", "1a", 0, 0, 0], ["Fe", "1b", 0, 0, 0.5], ["Fe", "4i", 0, 0.5, 0.2554], ["Al", "1c", 0.5, 0.5, 0], ["Si", "1d", 0.5, 0.5, 0.5]], "relaxed_in": "r²SCAN", "before_relaxation": {"source": "a guess, made by putting other elements into another crystal's structure, and relaxing or resizing it with learned potentials", "space_group": "P4/mmm", "cell": {"a": 3.615, "c": 7.216}, "sites": [["Fe", "1a", 0, 0, 0], ["Fe", "1b", 0, 0, 0.5], ["Fe", "4i", 0, 0.5, 0.2562], ["Al", "1c", 0.5, 0.5, 0], ["Si", "1d", 0.5, 0.5, 0.5]]}}, "values": {"formation_energy_eV_per_atom": -0.193, "energy_above_hull_meV_per_atom": 9, "cohesive_energy_eV_per_atom": 4.72, "band_gap_eV": 0.0, "states_at_fermi_level_per_eV_per_atom": 0.44, "unenhanced_sommerfeld_coefficient_mJ_per_K2_per_mol_of_atoms": 1.03, "density_g_per_cm3": 6.86, "volume_Å3_per_atom": 11.8, "magnetic_order": "ferromagnetic", "kind_of_order_is_decided_in_this_method": true, "net_moment_μB_per_formula_unit": 14.47, "dimensions_of_bonding": 3, "is_polar": false, "nearest_neighbours_Å": {"Fe–Fe": 2.53, "Fe–Si": 2.53, "Fe–Al": 2.55}, "neighbours": {"Fe1": "4 Al at 2.55 Å and 8 Fe at 2.59 Å [cuboctahedron]", "Fe2": "8 Fe at 2.53 Å and 4 Si at 2.55 Å [cuboctahedron]", "Fe3": "8 Fe (2 at 2.53, 4 at 2.55 and 2 at 2.59 Å), 2 Si at 2.53 Å and 2 Al at 2.59 Å [cuboctahedron]", "Al": "12 Fe (4 at 2.55 and 8 at 2.59 Å) [cuboctahedron]", "Si": "12 Fe (8 at 2.53 and 4 at 2.55 Å) [cuboctahedron]"}, "shortest_distances_of_other_pairs_Å": {"Al–Al": 3.61, "Si–Si": 3.61, "Al–Si": 3.63}, "lowest_mixture_of_other_formulas": [{"formula": "Fe3Al", "space_group": "R-3m", "share_of_atoms": 0.5, "formation_energy_eV_per_atom": -0.188, "structure_is_from": "our own calculations"}, {"formula": "Fe3Si", "space_group": "Pm-3n", "share_of_atoms": 0.5, "formation_energy_eV_per_atom": -0.217, "structure_is_from": "our own calculations"}], "energy_above_that_mixture_meV_per_atom": 9}, "measured": ["Measured on Fe3Al0.5Si0.5 (alloy, Fm-3m): saturation moment per atom 1.18 μB (spontaneous magnetisation at 300 K, vibrating sample magnetometer)."], "notes_on_the_results": {"notes": ["The Fe₃Si in the mixture lies 15 meV per atom below a measured form, which is in space group Fm-3m (COD 9015475).", "Another structure of this formula, one from OQMD in space group P4/mmm too but with its atoms arranged differently, lies 24 meV per atom above the crystal.", "The relaxed crystal is itself among the listed phases, one built by analogy with a form of Ni₆AlSi."]}, "run_times": {"relaxation_and_ground_state": ["The learned potential PET-OMat, first guess at the structure, which DFT may not use (8 atoms): 10 s on 4 vCPUs (AMD EPYC).", "r²SCAN single point, 14 runs: from 8 s (8 atoms, 100 k-points, spin-polarised) to 29 s (16 atoms, 256 k-points, spin-polarised, light settings) on 4 vCPUs (AMD EPYC), summing to 4.0 min.", "r²SCAN single point, 8 runs (16 atoms, spin-polarised): from 8 s (256 k-points, light settings) to 23 s (243 k-points, light settings) on 16 vCPUs (AMD EPYC), summing to 1.9 min.", "r²SCAN relaxation, 4 runs (spin-polarised): from 6 s (8 atoms, 432 k-points, 5 steps) to 27 s (16 atoms, 192 k-points, 8 steps) on 16 vCPUs (AMD EPYC), summing to 71 s.", "r²SCAN single point with band energies (8 atoms, 968 k-points, bands at 234 k-points, spin-polarised): 12 s on 16 vCPUs (AMD EPYC).", "Together these used 70 vCPU-minutes."]}}